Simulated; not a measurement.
{"formula": "Cu6MoO8", "space_group": "Pm-3", "property": "refractive index and optical absorption", "method": {"name": "r²SCAN+U by independent particles, moved to HSE06's gap, without excitons, local fields, phonons or spin–orbit coupling", "program": "dft", "known_error": "We have no test on magnets, and in our tests on 54 other crystals with direct gaps over 1.2 eV, it missed the refractive index measured below the gap by 3% on average."}, "notes": ["The onsets share the error of HSE06's gap. In our tests on 44 magnetic insulators of 3d metals, HSE06 missed the measured gap, mostly an edge of absorption, by 0.7 eV on average, and was usually too wide.", "The remaining notes are on the crystal's structure and ground state.", "r²SCAN binds monovalent Cu in oxides too weakly against divalent Cu and the metal, by about 0.1 eV for each Cu atom in our test against measurement. So it makes Cu₂O unstable against CuO and Cu, though the real one is stable.", "The gap in r²SCAN+U may be too narrow, but a U on Mo or W can also open a gap in a crystal that is really a metal.", "r²SCAN+U can choose the wrong magnetic order, or give one to a crystal that really has none."], "caution": "Some of these results are doubtful; see the notes after them.", "structure": {"cell": {"a": 5.437}, "sites": [["Cu", "6f", 0.2568, 0, 0.5], ["Mo", "1a", 0, 0, 0], ["O", "8i", 0.231, 0.231, 0.231]], "relaxed_in": "r²SCAN+U (U = 2.7 eV on Mo)", "starting_structure": "a calculated one from the Alexandria database"}, "values": {"refractive_index_at_long_wavelengths": 2.69, "electronic_permittivity": 7.26, "refractive_index_at_589_nm": 3.04, "abbe_number": null, "onset_of_direct_absorption_at_1_per_μm_eV": 2.77, "onset_above_band_gap_eV": 0.25, "onset_of_direct_absorption_at_10_per_μm_eV": 2.77, "direct_absorption_at_589_nm_per_μm": 0, "efficiency_of_an_ideal_solar_cell_0.5_μm_thick_by_direct_absorption_percent": 6.8}, "ground_state": {"method": "r²SCAN+U", "program": "dft", "energy_above_hull_meV_per_atom": 80, "magnetic_order": "antiferromagnetic", "kind_of_order_is_decided_in_this_method": false}, "notes_on_the_results": {"notes": ["Every transition is moved up by 2.08 eV, which makes the least direct gap 2.77 eV, as in HSE06. The band gap in HSE06 is 2.52 eV, and without phonons nothing is absorbed between the two.", "The transition across r²SCAN+U's least direct gap is weak: its Kane energy 2|p|²/m is 0.10 eV, as a mean over polarisations. No transition at that point up to 3.0 eV higher has a mean Kane energy of 1 eV. But absorption is strong just above that gap, so the transition across the least direct gap doesn't describe the edge.", "Up to 10 eV, the mean ε₂, smoothed by 0.1 eV, has peaks of 13 at 3.4 eV, 12 at 3.8 eV, 4.7 at 5.1 eV and 7.9 at 8.3 eV.", "The mean index rises by 0.4804 from 656 to 486 nm, for an Abbe number of 4.2, which doesn't count, since with phonons the crystal would absorb some of that light across its indirect gap.", "Sunlight (AM1.5G) offers 6.0 mA/cm² above the band gap of 2.52 eV, of which a film 500 nm thick on a mirror, with no reflection at its front, absorbs 3.3 by direct transitions. With only the radiative loss of a perfect absorber with that gap, a film's efficiency would be 6.8%. That is as uncertain as the absorption near the edge.", "The shift exceeds the gap that it corrects, so the strength of the absorption near the edge is uncertain. Where that absorption is strong, the index is uncertain too, even at long wavelengths. In a magnet one shift for all transitions is crude, and those within an ion's own shell, which colour many such crystals, are missing. Its magnetic order, with its orbitals, has less symmetry than the given structure, and so adds to any difference between polarisations. Domains, or warmth, would average that part out.", "The order of its spins splits polarisations that the given structure makes alike, so the spread of the onsets is unsure, and the birefringence may owe something to that order.", "HSE06 can hold up moments and open a false gap in a compound of a 4d or 5d metal that is really a metal, as many ruthenates and molybdates are.", "The remaining notes are on the crystal's structure and ground state.", "The magnetic order is undecided, since the states that were compared may fill their orbitals differently.", "In its magnetic order, a distortion strains the crystal by up to 2.9% and shifts atoms by up to 0.08 Å, which is averaged out in the structure that is given."]}, "run_times": {"this_property": ["HSE06 single point with band energies (30 atoms, 3×3×3 k-mesh, bands at 4 k-points, spin-polarised): 2.5 min on 16 vCPUs (AMD EPYC).", "r²SCAN+U single point with independent-particle optics (30 atoms, 5×5×5 k-mesh, 262 bands, k·p interpolation between the k-points, spin-polarised): 1.8 min on 16 vCPUs (AMD EPYC).", "r²SCAN+U single point with independent-particle optics (30 atoms, 5×5×5 k-mesh, 1 k-point for the optics, 47 empty bands, spin-polarised): 63 s on 16 vCPUs (AMD EPYC).", "Together these used 86 vCPU-minutes."]}}